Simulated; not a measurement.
{"formula": "C15H13FN2S", "space_group": "P-1", "property": "effective masses", "method": {"name": "r²SCAN+rVV10 without spin–orbit coupling or phonons, as the bare bands' conductivity masses, averaged over each edge's carriers at 300 K", "program": "The DFT code and BoltzTraP2 26.3.1"}, "notes": ["A carrier's mass is the harmonic mean over directions.", "The distance to the next band is the least at one k-point, among the states within 0.1 eV of the edge.", "Values are capped at 50 mₑ. A heavier mass is only rough, and the interpolation's noise can make it far too light.", "Coordinates of k are in the reciprocal axes of the conventional cell.", "The remaining notes are on the crystal's structure and ground state.", "In a crystal of molecules, the gap in r²SCAN+rVV10 was typically 35 to 45% narrower than by G₀W₀ in our tests."], "caution": "The crystal's structure or ground state is in some doubt; see the notes after the results.", "structure": {"cell": {"a": 8.081, "b": 8.894, "c": 9.632, "alpha": 111.24, "beta": 103.06, "gamma": 95.91}, "sites": [["C", "2i", 0.0016, 0.1363, 0.1991], ["C", "2i", 0.0445, 0.7366, 0.9845], ["C", "2i", 0.064, 0.7528, 0.3929], ["C", "2i", 0.0805, 0.6052, 0.4068], ["C", "2i", 0.1112, 0.8366, 0.9156], ["C", "2i", 0.128, 0.3323, 0.0605], ["C", "2i", 0.1792, 0.2031, 0.2426], ["C", "2i", 0.1956, 0.8917, 0.4659], ["C", "2i", 0.236, 0.5967, 0.4987], ["C", "2i", 0.2997, 0.9139, 0.9686], ["C", "2i", 0.3505, 0.8801, 0.5555], ["C", "2i", 0.3731, 0.7334, 0.5729], ["C", "2i", 0.4174, 0.3505, 0.236], ["C", "2i", 0.4572, 0.2722, 0.3376], ["C", "2i", 0.4831, 0.3329, 0.7469], ["H", "2i", -0.0259, 0.4995, 0.3456], ["H", "2i", 0.0427, 0.9417, 0.7469], ["H", "2i", 0.1303, 0.7167, 0.0775], ["H", "2i", 0.1867, 0.4062, 0.0096], ["H", "2i", 0.1804, 1.0045, 0.4502], ["H", "2i", 0.2523, 0.4817, 0.5096], ["H", "2i", 0.3194, 1.029, 0.9524], ["H", "2i", 0.3565, 0.9395, 0.091], ["H", "2i", 0.3714, 0.8329, 0.9013], ["H", "2i", 0.3799, 0.6704, 0.2399], ["H", "2i", 0.4333, 0.2694, 0.8115], ["H", "2i", 0.4097, 0.2758, 0.6247], ["H", "2i", 0.4577, 0.9854, 0.6113], ["N", "2i", 0.2376, 0.3024, 0.1731], ["N", "2i", 0.3115, 0.1836, 0.3414], ["S", "2i", 0.4552, 0.5437, 0.8345], ["F", "2i", 0.0869, 0.2385, 0.697]], "relaxed_in": "r²SCAN+rVV10", "starting_structure": "a measured one from the Crystallography Open Database"}, "values": {"electron_mass_mₑ": 7.2, "electron_masses_by_direction_mₑ": {"at 12° from [111]": 3.1, "at 5° from [1−1−1]": 13, "at 5° from [01−1]": "over 50"}, "electron_density_of_states_mass_mₑ": 8.5, "effective_density_of_conduction_states_at_300_K_per_cm3": 6.3e+20, "conduction_bottom_at": "zone-boundary point k = (0.5, 0.5, −0.5)", "distance_to_the_next_conduction_band_eV": 0.06, "hole_mass_mₑ": 3.3, "hole_masses_by_direction_mₑ": {"at 15° from a": 1.9, "at 18° from [101]": 3.1, "at 7° from the normal to the ac plane": 18}, "hole_density_of_states_mass_mₑ": 3.3, "effective_density_of_valence_states_at_300_K_per_cm3": 1.5e+20, "valence_top_at": "zone-boundary point k = (0.5, 0.5, −0.5)", "distance_to_the_next_valence_band_eV": 0.1}, "ground_state": {"method": "r²SCAN+rVV10", "program": "dft", "energy_above_hull_meV_per_atom": 220, "magnetic_order": "none"}, "notes_on_the_results": {"notes": ["Electrons, whose edge lies at the zone-boundary point k = (0.5, 0.5, −0.5): 3.08 mₑ at 12° from [111], 13.1 at 5° from [1−1−1] and 53 at 5° from [01−1], with a harmonic mean of 7.16. Their density-of-states mass, with all bands and valleys, is 8.53 mₑ. At the edge's own wavevector, the next band lies 0.17 eV higher. Among the states within 0.1 eV of the edge, that vertical distance falls to about 0.06 eV.", "The remaining notes are on the crystal's structure and ground state.", "Its volume ends 9% smaller and its cell's a ends 7% shorter than in the measured structure from which it began. The calculation leaves out thermal and zero-point expansion."], "on_the_method": {"known_error": "We have no test on crystals of molecules or on bands as narrow as its electrons' and holes', whose masses depend strongly on the functional, and whose real carriers often hop as small polarons."}}, "run_times": {"this_property": ["r²SCAN+rVV10 single point with band energies, 6 runs (64 atoms, 18 k-points): from 13 s (bands at 1 k-point) to 84 s (bands at 320 k-points) on 16 vCPUs (Intel Xeon), summing to 5.0 min.", "BoltzTraP2, band interpolation and Boltzmann transport (64 atoms, 5 bands, 397 irreducible k-points): 7 s on 4 vCPUs (AMD EPYC).", "Together these used 80 vCPU-minutes."]}}